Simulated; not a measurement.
{"formula": "CuGaSe2", "space_group": "I-42d", "property": "sound speeds, the Debye temperature, and rough estimates of the thermal conductivity", "method": {"name": "Christoffel's equation for sound, starting from the crystal as relaxed in optB88-vdW", "program": "VASP 6.6.1", "run_in": "optB88-vdW", "by_quantity": ["Debye temperature, longitudinal speed of sound, transverse speed of sound: optB88-vdW, from the elastic constants"], "in_general": "The elastic constants, from strained cells in the ground state's own method, give the speeds and the Debye temperature. Cahill's model gives the conductivity of a glass, and Slack's formula a rough one for the crystal, with no scattering calculated and the anharmonicity guessed from Poisson's ratio. In our test on 51 measured crystals, with r²SCAN's elastic constants, Slack's was typically off by a factor of 2.6, either way. The ground state's own program gives the stresses. Our own scripts fit the elastic constants to them, and apply the published formulas."}, "structure": {"cell": {"a": 5.677, "c": 11.255}, "sites": [["Cu", "4a", 0, 0, 0], ["Ga", "4b", 0, 0, 0.5], ["Se", "8d", 0.244, 0.25, 0.125]], "relaxed_in": "optB88-vdW", "starting_structure": "a measured one from the Crystallography Open Database"}, "values": {"longitudinal_sound_speed_of_a_polycrystal_in_km/s": 4.27, "shear_sound_speed_of_a_polycrystal_in_km/s": 2.26, "Debye_mean_of_the_sound_speeds_in_km/s": 2.5, "highest_sound_speed_in_any_direction_in_km/s": 4.57, "lowest_sound_speed_in_any_direction_in_km/s": 1.77, "acoustic_impedance_of_a_polycrystal_in_MRayl": 22.8, "Debye_temperature_from_the_elastic_constants_in_K": 263, "least_lattice_thermal_conductivity_at_300_K_by_Cahill's_model_in_W/(m_K)": 0.58, "lattice_thermal_conductivity_at_300_K_by_Slack's_formula_in_W/(m_K)": null}, "notes_on_the_results": {"notes": ["Sound, from the elastic constants by VASP's optB88-vdW: in a polycrystal 4.27 km/s lengthwise and 2.26 in shear, from a bulk modulus of 61.1 GPa, a shear modulus of 27.2 GPa and a density of 5.33 g/cm³. Its acoustic impedance is 22.8 MRayl.", "The three waves' speeds in km/s are 3.97, 2.67 and 2.65 along a; 3.94, 2.65 and 2.65 along c. Over all directions they range from 1.77 to 4.57.", "Debye temperature: 263 K, from a mean speed of 2.50 km/s, which is over the single crystal's directions and weights the slowest waves most.", "Cahill's model gives 0.58 W/(m K) at 300 K for the conductivity that its lattice would have as a glass, which is roughly the least that it could have.", "In optB88-vdW it is a metal, whose electrons carry and scatter heat, so Slack's estimate is left out."]}, "run_times": {"this_calculation": ["The learned potential PET-OMat, finite-difference Hessian to precondition DFT's relaxation, 4 runs (8 atoms): 7 to 9 s each on 4 vCPUs, summing to 30 s.", "VASP, optB88-vdW relaxation in a fixed cell for the elastic constants, 4 runs (8 atoms, 12×12×12 k-mesh, 3 steps): 11 to 30 min each on 16 vCPUs, summing to 80 min.", "Together these used 21 vCPU-hours."]}}